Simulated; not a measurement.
{"formula": "Mg2Si2AsP3", "space_group": "C2", "property": "piezoelectric response", "method": {"name": "r²SCAN, from the Berry phases and stresses of strained cells, the Born charges and the vibrations at Γ, at 0 K", "program": "dft", "known_error": "In our tests of r²SCAN on three crystals like wurtzite, d₃₃ was 2 to 20% from the measured one, and a soft crystal's coefficients, or those whose electrons' and atoms' parts largely cancel, can be much further off."}, "notes": ["The coefficients are the independent ones of one domain, in Voigt's notation, with x along a and y in the plane of a and b. e is for a held strain, and d for a free crystal.", "The remaining notes are on the crystal's structure and ground state.", "The gap in r²SCAN is typically 20 to 30% too narrow, by our tests."], "caution": "Some of these results are doubtful; see the notes after them.", "values": {"largest_longitudinal_e_C_per_m2": 0.22, "largest_longitudinal_d_pC_per_N": 2.4, "largest_shear_d_pC_per_N": 6.8, "size_of_hydrostatic_d_pC_per_N": 0.0, "largest_longitudinal_g_mV_m_per_N": 26.3, "largest_thickness_coupling_k2_percent": 0.4, "largest_shear_thickness_coupling_k2_percent": 1.2, "largest_clamped_film_e31f_C_per_m2": 0.28, "largest_harvesting_figure_GPa": 0.9, "e_C_per_m2": {"e14": -0.18, "e16": 0.2, "e21": 0.11, "e22": 0.01, "e23": -0.12, "e25": -0.06, "e34": -0.15, "e36": -0.03}, "d_pC_per_N": {"d14": -4.7, "d16": 4.4, "d21": 1.0, "d22": 0.2, "d23": -1.2, "d25": -0.9, "d34": -3.4, "d36": -0.3}, "elastic_constants_GPa": {"C11": 119, "C12": 60.0, "C13": 39.4, "C22": 122, "C23": 54.9, "C33": 137, "C44": 44.4, "C55": 30.2, "C66": 51.1, "C15": -23.5, "C25": 5.1, "C35": 6.3, "C46": 5.6}}, "structure": {"cell": {"a": 11.772, "b": 5.751, "c": 5.789, "beta": 118.86}, "sites": [["Mg", "4c", 0.129, 0, 0.8723], ["Si", "4c", 0.127, 0.512, 0.3821], ["As", "2a", 0, 0.2939, 0], ["P", "2b", 0, 0.7171, 0.5], ["P", "4c", 0.2502, 0.2594, 0.7063]], "relaxed_in": "r²SCAN", "starting_structure": "a calculated one from the Open Quantum Materials Database"}, "ground_state": {"method": "r²SCAN", "program": "dft", "energy_above_hull_meV_per_atom": 3, "magnetic_order": "none"}, "notes_on_the_results": {"notes": ["The longitudinal e is largest in size along (x, y, z) = (−0.78, 0.58, 0.21), at +0.22 C/m². Of that, −0.59 comes from the electrons with the atoms held, and +0.81 from the atoms' shifts.", "A plate's most nearly longitudinal thickness vibration has a coupling k² of up to 0.4%, with the plate's normal along (x, y, z) = (−0.80, 0.58, 0.19). Along it, the static permittivity with the cell held is 10.3, and the stiffness against stretching is 143 GPa. A shear thickness vibration's k² is up to 1.2%, with the normal along (x, y, z) = (−0.95, 0.00, 0.31).", "In a film that its substrate holds in the plane, the transverse coefficient e₃₁,f, which is the charge on its faces for a stretch in the plane, is up to 0.28 C/m² in size, with the film's normal along (x, y, z) = (0.88, 0.00, 0.48). The harvesting figure e₃₁,f²/ε is up to 0.9 GPa, with the normal along (x, y, z) = (0.87, 0.04, 0.48), where the film's relative permittivity is 10.6.", "In size, the largest longitudinal d is 2.4 pC/N, along (x, y, z) = (−0.78, 0.59, 0.21). The largest voltage coefficient g of a plate with electrodes on its faces, which is d over the free crystal's permittivity, both along its normal, is 26.3 mV m/N, along (x, y, z) = (−0.78, 0.59, 0.22). The largest shear coefficient of any cut is 6.8 pC/N in size, with the field along (x, y, z) = (0.87, 0.00, 0.48), and the shear in the plane normal to the field. The hydrostatic coefficient, which is the polarisation that an equal pressure on all sides gives, is 0.0 pC/N in size. For a field along the polar axis, in whichever sense gives the larger result, the least of the three principal strain coefficients is −1.1 pC/N.", "The electrons' and the atoms' parts largely cancel, so e and the figures that follow from it are rough."]}, "run_times": {"this_property": ["r²SCAN DFPT Γ-point phonons, permittivity and Born charges with their ground state (8 atoms, 96 k-points, 512-point k-mesh for the field's response in a reduced basis): 3.5 min on 16 vCPUs (AMD EPYC).", "r²SCAN single point with Berry-phase polarisation, 9 runs (8 atoms, 6×6×6 k-mesh): 19 to 47 s each on 4 vCPUs (AMD EPYC), summing to 4.7 min.", "Together these used 75 vCPU-minutes."]}}